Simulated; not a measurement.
{"formula": "Fe2SeS", "space_group": "P4mm", "property": "one free layer's structure and bands, and the energy to peel it off the crystal", "method": {"name": "r²SCAN+rVV10, with HSE06 for the gap that is marked so", "program": "dft", "known_error": "Layers with moments or a Hubbard U are all but untested against measurement, and in our tests of r²SCAN+rVV10 on others its exfoliation energies lay within the wide scatter of measurements for three crystals and 35% under the one measurement for a fourth, the gaps of 11 monolayers were on average a fifth narrower than tunnelling spectra give on a substrate (which itself narrows them), and the ionisation energies of three dichalcogenides were within 0.15 eV of the usual values on a substrate, so that with the narrow gaps their affinities came out 0.4 to 0.6 eV too large, while wide-gap BN's ionisation energy was 1.5 eV too small. Those tests were all without HSE06."}, "notes": ["The gap is called direct or indirect in the zone of the layer's magnetic cell.", "X lies along the layer's a, and Y along its b.", "The layer is polar, so its ionisation energies and affinities are for its lower face and then its upper one, by the heights in its structure.", "The layer's values leave out spin–orbit coupling.", "The free layer keeps the order of spins that it has within the crystal, and no other was tried.", "The crystal's spins or orbitals distort it. The bulk structure given here averages that out, but the layer keeps it, and its strain and contacts are counted from the distorted crystal.", "The shortest contact between the crystal's layers is Se–S.", "The layer was relaxed with about 14 Å of vacuum between its images, keeping its symmetry, and wasn't tested for distortions or unstable vibrations. Its cell is converged to about 0.3% by its stress, with any steps made between relaxations in fixed cells.", "The space group and the ground state are the bulk crystal's, as are the sizes of the errors in the later notes, though their warnings about the method hold for the layer too.", "The remaining notes are on the crystal's structure and ground state.", "In square sheets of Fe in tetrahedra, r²SCAN gives moments that are too large, and often a gap. Real crystals with such sheets are mostly metals, with smaller moments or, as in FeSe and LiFeAs, no magnetic order.", "r²SCAN+rVV10 can choose the wrong magnetic order, or give one to a crystal that really has none."], "caution": "Some of these results are doubtful; see the notes after them.", "structure": {"free_layer": {"layer_group_in_its_standard_setting": "cmm2", "cell": {"a": 5.333, "b": 5.561, "gamma": 90.0}, "columns": ["element", "x", "y", "height_Å", "moment_within_its_sphere_μB"], "atoms": [["Fe", 0.25, 0.25, -0.113, -2.97], ["Fe", 0.25, 0.75, -0.113, 2.97], ["Fe", 0.75, 0.25, -0.113, -2.97], ["Fe", 0.75, 0.75, -0.113, 2.97], ["Se", 0.0, 0.5, 1.355, 0.0], ["Se", 0.5, 0.0, 1.355, 0.0], ["S", 0.0, 0.0, -1.355, 0.0], ["S", 0.5, 0.5, -1.355, 0.0]], "relaxed_in": "r²SCAN+rVV10"}, "bulk_crystal": {"cell": {"a": 3.865, "c": 5.261}, "sites": [["Fe", "2c", 0.5, 0, 0], ["Se", "1a", 0, 0, 0.277], ["S", "1b", 0.5, 0.5, 0.7657]], "relaxed_in": "r²SCAN+rVV10", "starting_structure": "a calculated one from the Alexandria database"}}, "values": {"exfoliation_energy_meV_per_Å2": 20.4, "exfoliation_energy_meV_per_atom": 76, "layer_band_gap_eV": 0.72, "layer_gap_is_direct": true, "layer_valence_top_at": "Y", "layer_conduction_bottom_at": "Y", "layer_band_gap_hse06_eV": 1.86, "layer_ionisation_energy_eV": [5.19, 4.96], "layer_electron_affinity_eV": [4.47, 4.24], "layer_step_in_vacuum_level_eV": 0.23, "layer_magnetic_order": "antiferromagnetic", "layer_thickness_between_outermost_nuclei_Å": 2.71, "layer_strain_when_freed_percent": {"least": -0.4, "greatest": -0.2}, "layer_spacing_in_the_crystal_Å": 5.26, "shortest_contact_between_layers_Å": 3.71}, "ground_state": {"method": "r²SCAN+rVV10", "program": "dft", "energy_above_hull_meV_per_atom": 0, "magnetic_order": "antiferromagnetic"}, "notes_on_the_results": {"notes": ["Where the edges lie is less sure than the gap, since other valleys may come close.", "In HSE06, by the DFT code, at the same positions and without spin–orbit coupling or a dipole correction, the layer's gap is 1.86 eV. The crystal's gap in HSE06 is 1.71 eV.", "The cell given is the layer's magnetic one, with 2 times the area of its chemical cell.", "The remaining notes are on the crystal's structure and ground state.", "The crystal's relaxation moved far from the starting structure.", "The crystal's relaxation began in space group Pm with 4 atoms in the primitive cell, and ended within 0.03 Å of the higher symmetry of space group P4mm.", "In its magnetic order, a distortion strains the crystal by up to 2.3%, which is averaged out in the structure that is given."]}, "run_times": {"this_property": ["r²SCAN+rVV10 single point, 3 runs (8 atoms, 252 k-points, spin-polarised): 15 to 19 s each on 16 vCPUs (AMD EPYC), summing to 49 s.", "r²SCAN+rVV10 single point, 2 runs (8 atoms, 36 k-points, spin-polarised, cell with vacuum): 23 to 31 s each on 4 vCPUs.", "r²SCAN+rVV10 relaxation in a fixed cell, 4 runs (8 atoms, 36 k-points, spin-polarised, cell with vacuum, 3 steps): 12 s each on 16 vCPUs (AMD EPYC), summing to 48 s.", "r²SCAN+rVV10 single point with band energies, 3 runs (8 atoms, 36 k-points, spin-polarised, cell with vacuum): from 16 s (bands at 28 k-points) to 40 s (bands at 90 k-points) on 16 vCPUs (AMD EPYC), summing to 74 s.", "HSE06 single point with band energies, 2 runs (8 atoms, spin-polarised): 43 s (60 k-points, bands at 4 k-points) and 56 s (18 k-points, bands at 6 k-points) on 16 vCPUs (AMD EPYC).", "Together these used 76 vCPU-minutes."]}}